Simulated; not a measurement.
{"formula": "Y2CoRh", "space_group": "P4/mmm", "property": "plasma frequency and Fermi velocity", "method": {"name": "r²SCAN", "program": "The DFT code and BoltzTraP2 26.3.1", "known_error": "In our tests on 28 metals, its plasma frequencies missed the measured ones by 13% in the median and were mostly too high, most of all in the magnets Fe and FeSn, at 1.7 and 2.6 times the measured."}, "notes": ["BoltzTraP2 interpolated the bands from 243 irreducible k-points. The sums over the Fermi surface are at 300 K, without spin–orbit coupling. The plasma frequency is Drude's, unscreened. All electrons are taken to have one mean free path λ, which isn't calculated. Correlations that make electrons heavier are left out.", "These are the figures of the magnetic order that is given, and can change much with that order.", "The remaining notes are on the crystal's structure and ground state.", "r²SCAN puts the magnetic metals Cr, Fe and Co too low in energy beside many of their compounds, so one that has been made can seem unstable, most of all where that element is among its competing phases.", "r²SCAN can give a metal moments that are too large, or that the real one lacks, and can choose the wrong order."], "values": {"plasma_frequency_eV": 3.33, "rms_fermi_velocity_1e5_m_per_s": 4.77, "resistivity_times_mean_free_path_1e-16_ohm_m2": 24.0, "lowest_plasma_frequency_eV": 2.87, "highest_plasma_frequency_eV": 4.1, "resistivity_times_mean_free_path_along_best_axis_1e-16_ohm_m2": 18.1, "resistivity_times_mean_free_path_along_worst_axis_1e-16_ohm_m2": 28.7, "spin_polarisation_of_current_percent": 20}, "structure": {"cell": {"a": 3.401, "c": 6.819}, "sites": [["Y", "2g", 0, 0, 0.2481], ["Co", "1c", 0.5, 0.5, 0], ["Rh", "1d", 0.5, 0.5, 0.5]], "relaxed_in": "r²SCAN", "starting_structure": "a calculated one from the Alexandria database"}, "ground_state": {"method": "r²SCAN", "program": "dft", "energy_above_hull_meV_per_atom": 48, "magnetic_order": "ferrimagnetic"}, "notes_on_the_results": {"notes": ["The plasma frequency is 2.87 eV in the ab plane and 4.10 along c, with a root mean square of 3.33.", "The resistivity times λ is 28.7 × 10⁻¹⁶ Ω m² in the ab plane and 18.1 along c, with a harmonic mean of 24.0.", "The mean plasma frequency is 2.58 eV for the majority spin and 2.10 eV for the minority spin, which add in squares. In these sums the two spins have 0.20 and 0.17 states per eV and atom, with root-mean-square velocities of 5.04 and 4.45 × 10⁵ m/s. With one relaxation time, the current's spin polarisation is 20%, in favour of the majority spin."]}, "run_times": {"this_property": ["r²SCAN single point with band energies, 3 runs (4 atoms, 2,700 k-points, spin-polarised): from 12 s (bands at 243 k-points) to 14 s (bands at 105 k-points) on 16 vCPUs (AMD EPYC), summing to 38 s.", "BoltzTraP2, band interpolation and Boltzmann transport, 2 runs (4 atoms, 8 bands): 26 s (105 irreducible k-points) and 27 s (243 irreducible k-points) on 4 vCPUs (AMD EPYC).", "Together these used 14 vCPU-minutes."]}}